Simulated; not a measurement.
{"formula": "Au6GaAl2", "space_group": "C2/c", "property": "plasma frequency and Fermi velocity", "method": {"name": "r²SCAN", "program": "The DFT code and BoltzTraP2 26.3.1", "known_error": "In our tests on 28 metals, its plasma frequencies missed the measured ones by 13% in the median and were mostly too high, most of all in the magnets Fe and FeSn, at 1.7 and 2.6 times the measured."}, "notes": ["BoltzTraP2 interpolated the bands from 10578 irreducible k-points. The sums over the Fermi surface are at 300 K, without spin–orbit coupling. The plasma frequency is Drude's, unscreened. All electrons are taken to have one mean free path λ, which isn't calculated. Correlations that make electrons heavier are left out."], "values": {"plasma_frequency_eV": 6.22, "rms_fermi_velocity_1e5_m_per_s": 9.41, "resistivity_times_mean_free_path_1e-16_ohm_m2": 12.7, "lowest_plasma_frequency_eV": 5.28, "highest_plasma_frequency_eV": 7.0, "resistivity_times_mean_free_path_along_best_axis_1e-16_ohm_m2": 10.5, "resistivity_times_mean_free_path_along_worst_axis_1e-16_ohm_m2": 16.7}, "structure": {"cell": {"a": 16.456, "b": 8.973, "c": 4.383, "beta": 103.35}, "sites": [["Au", "8f", 0.0743, 0.1022, 0.0165], ["Au", "8f", 0.0958, 0.3917, 0.3127], ["Au", "8f", 0.2368, 0.393, 0.8504], ["Ga", "4e", 0, 0.6558, 0.25], ["Al", "8f", 0.1688, 0.149, 0.5786]], "relaxed_in": "r²SCAN", "starting_structure": "a calculated one from the Alexandria database"}, "ground_state": {"method": "r²SCAN", "program": "dft", "energy_above_hull_meV_per_atom": 37, "magnetic_order": "none"}, "notes_on_the_results": {"notes": ["The plasma frequency is 7.00 eV at 30° from the normal to the ab plane, 6.27 at 16° from [10−1] and 5.28 along b, with a root mean square of 6.22. On their own k-mesh, these sums have 0.29 states per eV and atom at the Fermi level.", "The resistivity times λ is 10.5 × 10⁻¹⁶ Ω m² at 30° from the normal to the ab plane, 12.4 at 16° from [10−1] and 16.7 along b, with a harmonic mean of 12.7."]}, "run_times": {"this_property": ["r²SCAN single point with band energies, 35 runs (18 atoms, 160 k-points): from 26 s (bands at 77 k-points) to 2.3 min (bands at 456 k-points) on 16 vCPUs, summing to 38 min.", "BoltzTraP2, band interpolation and Boltzmann transport, 4 runs (18 atoms, 11 bands): from 8 s (77 irreducible k-points) to 17 s (1,370 irreducible k-points) on 4 vCPUs (AMD EPYC), summing to 47 s.", "BoltzTraP2, band interpolation and Boltzmann transport, 2 runs (18 atoms, 11 bands): 43 s (3,944 irreducible k-points) and 4.9 min (10,578 irreducible k-points) on 32 vCPUs (AMD EPYC).", "Together these used 13 vCPU-hours."]}}